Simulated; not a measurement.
{"formula": "C10H9CuN3O6PV", "space_group": "P-1", "property": "Bader charges", "method": {"name": "r²SCAN+rVV10, with Bader's analysis of the density", "program": "our DFT code", "known_error": "In our tests on over 100 crystals, our DFT code's and VASP's mean charges of an element differed by 0.01 e in the median, and by about 0.3 e at most, in perchlorates, where our DFT code's match a calculation with all the electrons."}, "notes": ["Sites are numbered by element in the order of the structure's list, and are given only where an element's atoms differ by 0.05 e or more.", "A Bader charge is not an oxidation state: in a salt it's usually smaller, and in an alloy it also counts how the atoms share the space.", "Our own script averages the atoms' charges, and gives any maximum of the density on a bond between two like atoms of a non-metal or metalloid to those atoms.", "The remaining notes are on the crystal's structure and ground state.", "r²SCAN binds monovalent Cu in oxides too weakly against divalent Cu and the metal, by about 0.1 eV for each Cu atom in our test against measurement. So it makes Cu₂O unstable against CuO and Cu, though the real one is stable.", "Without a U, the gap in r²SCAN+rVV10 of a compound with moments on an open d shell can be several times too narrow.", "r²SCAN+rVV10 can choose the wrong magnetic order, or give one to a crystal that really has none."], "caution": "The crystal's structure or ground state is in some doubt; see the notes after the results.", "structure": {"cell": {"a": 7.258, "b": 9.206, "c": 10.339, "alpha": 110.41, "beta": 107.27, "gamma": 86.62}, "sites": [["Cu", "2i", 0.1984, 0.5156, 0.2564], ["V", "2i", 0.4084, 0.6908, 0.1032], ["C", "2i", -0.0164, 0.7831, 0.8079], ["C", "2i", 0.0323, 0.0722, 0.3459], ["C", "2i", 0.0267, 0.918, 0.7918], ["C", "2i", 0.1299, 0.198, 0.461], ["C", "2i", 0.1709, 0.3315, 0.4362], ["C", "2i", 0.3247, 0.798, 0.4815], ["C", "2i", 0.3214, 0.6007, 0.5717], ["C", "2i", 0.4198, 0.9008, 0.6155], ["C", "2i", 0.4196, 0.6997, 0.7119], ["C", "2i", 0.4706, 0.8494, 0.7331], ["P", "2i", 0.1864, 0.3768, 0.9188], ["O", "2i", 0.0222, 0.3266, 0.7823], ["O", "2i", 0.1397, 0.3875, 0.0546], ["O", "2i", 0.3546, 0.2593, 0.9023], ["O", "2i", 0.2813, 0.5368, 0.9368], ["O", "2i", 0.2862, 0.8431, 0.1269], ["O", "2i", 0.4254, 0.62, 0.2335], ["N", "2i", 0.1162, 0.3404, 0.3034], ["N", "2i", 0.2796, 0.6491, 0.4587], ["N", "2i", 0.2719, 0.4527, 0.5548], ["H", "2i", 0.0006, 0.9666, 0.3609], ["H", "2i", 0.026, 0.7699, 0.9123], ["H", "2i", 0.1053, 0.0135, 0.8852], ["H", "2i", 0.2821, 0.8301, 0.3859], ["H", "2i", 0.1724, 0.1991, 0.5711], ["H", "2i", 0.3323, 0.4249, 0.645], ["H", "2i", 0.4558, 1.0183, 0.6281], ["H", "2i", 0.4514, 0.0728, 0.1605], ["H", "2i", 0.4528, 0.6552, 0.7999]], "relaxed_in": "r²SCAN+rVV10", "starting_structure": "a measured one from the Crystallography Open Database"}, "values": {"mean_charges_e": {"Cu": 1.23, "V": 2.24, "C": 0.3, "P": 3.86, "O": -1.28, "N": -1.33, "H": 0.15}, "charges_of_unlike_sites_e": {"C1": 0.47, "C2": -0.01, "C3": 0.02, "C4": -0.01, "C5": 1.03, "C6": 0.49, "C7": 1.05, "C8": 0.0, "C9": -0.01, "C10": 0.0, "O1": -1.51, "O2": -1.49, "O3": -1.4, "O4": -1.41, "O5": -0.84, "O6": -1.0, "H1": 0.09, "H2": 0.16, "H3": 0.09, "H4": 0.12, "H5": 0.09, "H6": 0.49, "H7": 0.07, "H8": 0.11, "H9": 0.1}, "mean_basin_volumes_Å3": {"Cu": 10.1, "V": 7.7, "C": 10.0, "P": 2.8, "O": 16.2, "N": 12.8, "H": 5.5}}, "ground_state": {"method": "r²SCAN+rVV10", "program": "our DFT code", "energy_above_hull_meV_per_atom": 196, "magnetic_order": "ferromagnetic", "kind_of_order_is_decided_in_this_method": false}, "notes_on_the_results": {"notes": ["The remaining notes are on the crystal's structure and ground state.", "The crystal's relaxation moved far from the starting structure.", "Its volume ends 8% smaller and its cell's b ends 7% shorter than in the measured structure from which it began. The calculation leaves out thermal and zero-point expansion.", "The magnetic order is undecided, since the lowest states are too close to rank with confidence.", "The gap depends on the order: in r²SCAN+rVV10 and on the same k-points, another state, with opposed spins and no net moment, has a gap that is 0.06 eV wider."]}, "run_times": {"this_property": ["Our DFT code, r²SCAN+rVV10 single point with Bader charges (62 atoms, 72 k-points, spin-polarised): 2.5 min on 16 vCPUs (AMD EPYC)."]}}